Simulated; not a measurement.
{"formula": "La2MnRh3As4", "space_group": "P-4m2", "property": "magnetic moments under pressure", "method": {"name": "r²SCAN, from cells of slightly less and more volume with the shape and atoms relaxed, at 0 K", "program": "dft", "known_error": "In our tests of r²SCAN on three strongly magnetic metals, the net moment's fall with pressure was within 12% of the measured one in two of them, but three times too small in YFe₂, and in 29 crystals whose d ln m/d ln V was 1 or more, another meta-GGA found no magnetic order in half, and typically differed by a factor of two in the rest."}, "notes": ["The remaining notes are on the crystal's structure and ground state.", "r²SCAN can give a metal moments that are too large, or that the real one lacks, and can choose the wrong order."], "caution": "The crystal's structure or ground state is in some doubt; see the notes after the results.", "values": {"log_moment_slope_with_log_volume": 0.53, "hydrostatic_bulk_modulus_GPa": 121}, "structure": {"cell": {"a": 4.331, "c": 10.12}, "sites": [["La", "2g", 0, 0.5, 0.2603], ["Mn", "1a", 0, 0, 0], ["Rh", "1b", 0.5, 0.5, 0], ["Rh", "2g", 0, 0.5, 0.6136], ["As", "1c", 0.5, 0.5, 0.5], ["As", "1d", 0, 0, 0.5], ["As", "2g", 0, 0.5, 0.8608]], "relaxed_in": "r²SCAN", "starting_structure": "a calculated one from the Alexandria database"}, "ground_state": {"method": "r²SCAN", "program": "dft", "energy_above_hull_meV_per_atom": 22, "magnetic_order": "antiferromagnetic"}, "notes_on_the_results": {"notes": ["With 2% less and more volume (steps of 0.02 in ln V), and the shape and atoms relaxed, in the same magnetic order, the pressure changes by +2.54 and −2.31 GPa, which is a bulk modulus of 121 GPa. Each 1% of volume changes a by 0.34% and c by 0.31%.", "The integral of the spin density's size, which is 0.46 μB per atom, changes by −1.09% when squeezed and by +1.01% when stretched, so d ln m/d ln V is 0.53.", "The remaining notes are on the crystal's structure and ground state.", "A non-collinear magnetic order, of which none was calculated, is likely to be lower."]}, "run_times": {"this_property": ["r²SCAN relaxation in a fixed cell, 6 runs (40 atoms, 120 k-points, spin-polarised): from 3.3 min (3 steps) to 5.5 min (4 steps) on 16 vCPUs (AMD EPYC), summing to 26 min."]}}